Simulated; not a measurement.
{"formula": "Hf2Nb2Zn", "space_group": "I4/mmm", "property": "optical response and colour of a metal", "method": {"name": "r²SCAN", "program": "dft", "known_error": "In our tests on 21 metals, its reflectance near 633 nm missed the measured one by 4 percentage points in the median, but by 19 to 28 in copper, TiN and AuAl₂, and in an earlier test by 38 in VN."}, "notes": ["The spectrum is that of independent particles, without local fields or spin–orbit coupling. The free electrons' damping isn't calculated, but taken as 0.1 eV. The transitions between bands are smeared by 0.1 eV, and their lifetimes, which would smooth peaks and dips, are left out.", "A reflectance is a flat surface's at normal incidence, and the colour is that of its mirror reflection in daylight. They and ε are means over polarisations. The film is free-standing and has that mean ε, and the sunlight is AM1.5G. The sphere is far smaller than the wavelength, and a value for a range is a mean over photon energy. The dip is the lowest clear local minimum from 390 to 750 nm, and its place is only rough.", "The lowest plasmon is taken as the first energy at which ε₁ rises through zero with an ε₂ under 2, or under 5 if that zero is sharp. The strongest peak of energy loss can lie far higher. Over 8 eV ε₁ often grazes zero, so the plasmon can be many eV wide, and another zero could have counted. Its energy hasn't been tested against measurement."], "values": {"unscreened_plasma_energy_of_free_electrons_eV": 5.14, "least_unscreened_plasma_energy_over_polarisations_eV": 3.35, "polarisation_of_plasmon_and_onset": "across c", "lowest_plasmon_eV": 18.81, "interband_onset_eV": null, "reflectance_percent": {"450 nm": 57, "550 nm": 52, "633 nm": 57, "650 nm": 57}, "permittivity_at_633_nm": {"ε1": -0.34, "ε2": 24}, "dip_in_reflectance": {"wavelength_nm": 510, "reflectance_percent": 50}, "interband_ε2": {"0.5 eV": 52, "0.75 eV": 47, "1 eV": 32, "1.25 eV": 24, "1.5 eV": 22, "2 eV": 23, "3 eV": 18, "5 eV": 11}, "plasmonic_quality_−ε1/ε2_at_633_nm": 0.01, "colour_CIELAB": {"L*": 78, "a*": 5, "b*": -2, "C*": 6}, "sunlight_absorbed_by_an_opaque_piece_percent": 40, "daylight_through_a_10_nm_film_percent": 22, "width_of_hyperbolic_range_eV": 0.0, "absorption_of_a_small_sphere_in_water_um2_per_um3": {"400 to 700 nm": 13, "700 to 1350 nm": 5.1}, "mean_interband_ε2_from_800_to_2500_nm": 34}, "structure": {"cell": {"a": 3.358, "c": 16.661}, "sites": [["Hf", "4e", 0, 0, 0.4005], ["Nb", "4e", 0, 0, 0.2055], ["Zn", "2a", 0, 0, 0]], "relaxed_in": "r²SCAN", "starting_structure": "a calculated one from the Alexandria database"}, "ground_state": {"method": "r²SCAN", "program": "dft", "energy_above_hull_meV_per_atom": 10, "magnetic_order": "none"}, "notes_on_the_results": {"notes": ["The free electrons' plasma energy is 5.14 eV (5.8 across c and 3.4 along c). The plasmon is given for light polarised across c, where the crystal conducts best. That polarisation's ε₁ first rises through zero at 1.52 eV, but with an ε₂ of 22 that is too damped to count as a plasmon. The lowest zero that is sharp, or has little loss, is the plasmon at 18.81 eV.", "For light polarised across c, the ε₂ of the transitions between bands is already over 1 at 0.3 eV, the lowest energy that is looked at, so no onset is given. A clear window, in which it stays under 1 just above the plasmon, is looked for only where the plasmon lies under 5 eV.", "At 633 nm, by axis, ε is −1.4 + 23i across c and 1.7 + 26i along c.", "The absorption of a small sphere of it in water has no strong, clear peak between 0.5 and 5 eV, but rises to 49 μm² per μm³ by 5 eV. The sphere's plasmon needs ε₁ near −3.5 and a small ε₂.", "From 1.65 eV to 2.27 eV, ε₁ is negative for one polarisation and positive for another, and that is the widest of several such stretches. But to count as hyperbolic it has to be larger in size than ε₂ in both, and no such range is 0.05 eV wide. Within that stretch it comes nearest at 2.16 eV, where ε is −2.0 + 19i across c and 2.2 + 21i along c."]}, "run_times": {"this_property": ["r²SCAN single point with independent-particle optics (5 atoms, 675 k-points, 95 bands, k·p interpolation between the k-points): 51 s on 4 vCPUs (AMD EPYC)."]}}